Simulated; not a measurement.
{"formula": "Zn2PN3", "space_group": "Cmc2_1", "property": "an insulator's gap by self-consistent GW, the same whatever the starting functional", "method": {"name": "QSGW, starting from the crystal as relaxed in r²SCAN", "program": "VASP 6.6.1; our DFT code", "as_run": ["QSGW, by VASP on top of our DFT code's G₀W₀, on the structure that r²SCAN relaxed in our DFT code, without spin–orbit coupling or phonons. Starting from HSE06, the levels and orbitals are iterated in both G and the screening."], "by_quantity": ["band gap, least direct gap: QSGW"], "in_general": "Quasiparticle self-consistent GW iterates the levels and orbitals until they reproduce themselves, so it doesn't depend on the starting functional. Its screening lacks the attraction between electrons and holes and is too weak, so its gaps were 0.55 eV wider than measured ones on average over 154 crystals (Großmann and colleagues, 2025). Spin–orbit coupling and phonons, which both narrow gaps, are left out. Our DFT code calculates the first step and VASP the further cycles. Our own scripts extrapolate the first step in plane waves and k-points, add the cycles' change, corrected for their coarse mesh, and interpolate onto denser bands."}, "notes": ["QSGW, by VASP on top of our DFT code's G₀W₀, on the structure that r²SCAN relaxed in our DFT code, without spin–orbit coupling or phonons. Starting from HSE06, the levels and orbitals are iterated in both G and the screening."], "values": {"band_gap_by_QSGW_in_eV": 5.22, "least_direct_gap_by_QSGW_in_eV": 6.06}, "structure": {"cell": {"a": 9.329, "b": 5.448, "c": 4.931}, "sites": [["Zn", "8b", 0.165, 0.1593, 0], ["P", "4a", 0, 0.3401, 0.4871], ["N", "4a", 0, 0.3811, 0.8335], ["N", "8b", 0.1445, 0.1958, 0.4043]], "relaxed_in": "r²SCAN", "starting_structure": "a calculated one from the Materials Project"}, "notes_on_the_results": {"notes": ["Band gap by QSGW: 5.22 eV, indirect, from a point near k = (0, 0.66, 0) to Γ. The least direct gap is 6.06 eV, at Γ. Here k is in the reciprocal axes of the conventional cell.", "Between the two edge states HSE06 gives a gap of 4.17 eV, one step of GW from it gives 4.78 and QSGW gives 5.22."], "on_the_method": {"caveats": ["The numerical error is about ±0.09 eV, its largest part from the cycles' basis."], "uncertainty_of_the_calculation": {"band gap": "0.09 eV"}}}, "run_times": {"this_calculation": ["Our DFT code, G₀W₀@HSE06 quasiparticle energies with their ground state (12 atoms, 32 k-points, 329 bands, 100 eV screening cutoff): 72 s on 4 vCPUs (Intel Xeon).", "Our DFT code, G₀W₀@HSE06 quasiparticle energies with their ground state (12 atoms, 64 k-points, 329 bands, 100 eV screening cutoff): 27 s on 16 vCPUs (AMD EPYC).", "Our DFT code, G₀W₀@r²SCAN quasiparticle energies with their ground state, 3 runs (12 atoms, 2×2×2 k-mesh): from 5 s (329 bands, 100 eV screening cutoff) to 13 s (663 bands, 165 eV screening cutoff) on 4 vCPUs (AMD EPYC), summing to 26 s.", "Our DFT code, G₀W₀@r²SCAN quasiparticle energies with their ground state (12 atoms, 2×2×2 k-mesh, 1,253 bands, 260 eV screening cutoff): 32 s on 16 vCPUs (AMD EPYC).", "Our DFT code, r²SCAN single point with band energies (12 atoms, 72 k-points, bands at 13 k-points): 7 s on 4 vCPUs (Intel Xeon 6975P-C)."]}}